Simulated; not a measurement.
{"formula": "Ac3Ga2CrO9", "space_group": "P-3m1", "property": "relaxed structure and formation energy", "method": {"name": "r²SCAN+U (U = 1 eV on Cr)", "program": "dft", "known_error": "On oxides and halides with a U in our tests, it missed measured formation enthalpies by 0.03 eV per atom and volumes by 1% on average."}, "notes": ["A learned potential took the relaxation's first steps, and DFT finished it. No distortion of lower symmetry was looked for, except any that an order of spins or orbitals brings, so the crystal may be unstable against one.", "The values with spin–orbit coupling rest on a further run, with no atom moved and the spins started along c. All the others leave it out.", "The hull is built from a list of measured and predicted phases of these elements, in the same method. Most of those were relaxed by a learned potential and then loosely by DFT, which in a few left the potential's cell as it was.", "The energies of the metals with a U, and of O₂, F₂ and Cl₂, each have a shift that is fitted to measured formation enthalpies.", "A label such as Ac1 counts that element's sites, in the structure's order.", "Our list of phases has no other structure of this formula, so none was compared.", "Actinium has no stable isotope, so this crystal is radioactive.", "Its gap is called direct or indirect in the zone of the magnetic cell, which is twice as large as the crystal's primitive cell and folds its bands.", "In our tests on oxides, the gap in r²SCAN with a U missed measured ones by 0.5 eV on average, and was about as often too wide as too narrow.", "r²SCAN+U can choose the wrong magnetic order, or give one to a crystal that really has none."], "structure": {"cell": {"a": 5.577, "c": 6.83}, "sites": [["Ga", "2d", "1/3", "2/3", 0.3338], ["Cr", "1a", 0, 0, 0], ["Ac", "1b", 0, 0, 0.5], ["Ac", "2d", "1/3", "2/3", 0.8342], ["O", "3f", 0.5, 0, 0.5], ["O", "6i", 0.1671, 0.8329, 0.1671]], "relaxed_in": "r²SCAN+U (U = 1 eV on Cr)", "before_relaxation": {"source": "a calculated one from the Alexandria database", "space_group": "P-3m1", "cell": {"a": 5.628, "c": 6.894}, "sites": [["Ga", "2d", "1/3", "2/3", 0.3337], ["Cr", "1a", 0, 0, 0], ["Ac", "1b", 0, 0, 0.5], ["Ac", "2d", "1/3", "2/3", 0.8336], ["O", "3f", 0.5, 0, 0.5], ["O", "6i", 0.1673, 0.8327, 0.1674]]}}, "values": {"formation_energy_eV_per_atom": -3.098, "energy_above_hull_meV_per_atom": 2, "band_gap_eV": 3.17, "gap_is_direct": true, "least_direct_gap_eV": 3.17, "density_g_per_cm3": 9.18, "volume_Å3_per_atom": 12.26, "magnetic_order": "antiferromagnetic", "kind_of_order_is_decided_in_this_method": true, "net_moment_μB_per_formula_unit": 0.0, "formation_energy_with_spin_orbit_eV_per_atom": -3.092, "band_gap_with_spin_orbit_eV": 3.17, "dimensions_of_bonding": 3, "is_polar": false, "nearest_neighbours_Å": {"Ga–O": 1.97, "Cr–O": 1.98, "Ac–O": 2.78}, "neighbours": {"Ga": "6 O at 1.97 Å [GaO₆ octahedron]", "Cr": "6 O at 1.98 Å [CrO₆ octahedron]", "Ac1": "12 O at 2.79 Å [AcO₁₂ cuboctahedron]", "Ac2": "12 O (3 at 2.78 and 9 at 2.79 Å) [AcO₁₂ cuboctahedron]", "O1": "2 Ga at 1.97 Å (180° apart) and 4 Ac at 2.79 Å", "O2": "1 Ga at 1.97 Å, 1 Cr at 1.98 Å (Ga–O–Cr 180°) and 4 Ac (1 at 2.78 and 3 at 2.79 Å)"}, "shortest_distances_of_other_pairs_Å": {"Ga–Ac": 3.41, "Cr–Ac": 3.41, "Ac–Ac": 3.94, "Ga–Ga": 3.94, "Ga–Cr": 3.95}, "lowest_mixture_of_other_formulas": [{"formula": "AcGaO3", "space_group": "Pm-3m", "share_of_atoms": 0.667, "formation_energy_eV_per_atom": -3.052, "structure_is_from": "the Materials Project"}, {"formula": "AcCrO3", "space_group": "Pm-3m", "share_of_atoms": 0.333, "formation_energy_eV_per_atom": -3.195, "structure_is_from": "the Materials Project"}], "energy_above_that_mixture_meV_per_atom": 2}, "notes_on_the_results": {"notes": ["Through its 6 O, Ga shares faces with 8 Ac, and corners with 3 Ga (Ga–O–Ga 180°) and 3 Cr. Through its 6 O, Cr shares faces with 8 Ac, and corners with 6 Ga. Through its 12 O, Ac1 shares faces with 6 Ga, 2 Cr and 6 Ac, and corners with 12 Ac. Through its 12 O, Ac2 shares faces with 5 Ga, 3 Cr and 6 Ac, and corners with 12 Ac.", "The formation energy is relative to α-Ga, Cr's fitted energy, fcc Ac and O₂'s fitted energy.", "Occupations of the d shells' natural orbitals, out of 1 for each spin, with U = 1 eV on Cr: Cr, majority 0.98 × 3, 0.30 × 2 and minority 0.24 × 2, 0.10 × 3."]}, "run_times": {"relaxation_and_ground_state": ["The learned potential PET-OMat, first guess at the structure, which DFT may not use (15 atoms): 7 s on 4 vCPUs (AMD EPYC).", "r²SCAN+U single point, 6 runs: from 12 s (15 atoms, 36 k-points, light settings) to 68 s (30 atoms, 18 k-points, spin-polarised, light settings) on 4 vCPUs (Intel Xeon), summing to 3.4 min.", "r²SCAN+U single point, 3 runs (spin-polarised): from 17 s (30 atoms, 24 k-points, light settings) to 75 s (30 atoms, 144 k-points) on 16 vCPUs (Intel Xeon), summing to 1.9 min.", "r²SCAN+U relaxation (15 atoms, 4×4×4 k-mesh, spin-polarised, 4 steps): 33 s on 16 vCPUs (Intel Xeon).", "r²SCAN+U single point with band energies, 3 runs (30 atoms, spin-polarised): from 32 s (18 k-points, bands at 13 k-points) to 3.4 min (144 k-points, bands at 84 k-points) on 16 vCPUs (Intel Xeon), summing to 5.2 min.", "r²SCAN+U+SOC single point with band energies (30 atoms, 18 k-points, bands at 13 k-points): 12 min on 16 vCPUs (Intel Xeon).", "Together these used 5.5 vCPU-hours."]}}